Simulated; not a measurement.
{"formula": "CaMgSc4O8", "space_group": "R3m", "property": "orbital make-up of the electronic states", "method": {"name": "r²SCAN, with Löwdin's projections of the states", "program": "our DFT code", "known_error": "In our tests on 61 crystals, our DFT code and VASP agreed within 0.05 eV on a centre and 1 point on a share nine times in ten, but another choice of orbitals often changes a share by 10 to 60% of itself, and typically moves a centre by 0.1 eV, or by 0.3 for an early metal's d and 0.7 for a metal's p."}, "notes": ["Our DFT code projects the states on free atoms' orbitals, made orthogonal by Löwdin's method, and our own script averages over energy, so counts and shares are approximate.", "A shell's centre is the mean energy of the middle 80% of its filled states, over all its element's atoms, and its marks are the means around their 10% and 90% points. Its count includes its share of the bonds, so a formally empty shell has one too.", "What a shell has below the lowest energy that is counted, as in the 2s bands of N, O and F, is left out, so its count can be short.", "Energies are from the valence-band top, and states are counted down to −12 eV. A shell may have gaps between its marks, so its centre is a mean and needn't be a level. Weight in a distant band can pull a mark far out, and the centre too.", "The shares of the highest filled and the lowest empty state are means over any states that are degenerate with them. Those within 0.3 eV can differ, since a flatter band nearby can outweigh that state.", "The rest of the states lies in shells that aren't named, such as most elements' outer s, or in no orbital, as between the atoms. Most metals' empty p shells aren't projected on, so their neighbours' counts and shares take in part of that weight.", "The empty d shell of Ca is projected on for the shares, and not for the counts.", "The d shells of Ca and Sc are wide enough to take in part of the neighbours' states, so their weight in the filled states can be too high.", "The remaining notes are on the crystal's structure and ground state.", "The gap in r²SCAN is typically 20 to 30% too narrow, by our tests."], "values": {"filled_shells": {"Sc 3d": {"electrons_per_atom": 1.2, "centre_eV": -2.09, "lower_mark_eV": -3.0, "upper_mark_eV": -1.0}, "O 2p": {"electrons_per_atom": 5.1, "centre_eV": -1.58, "lower_mark_eV": -2.8, "upper_mark_eV": -0.4}}, "shares_within_0.3_eV_of_the_valence_band_top_percent": {"O 2p": 94, "Sc 3d": 3, "Ca 3d": 1, "the rest": 2}, "shares_within_0.3_eV_of_the_conduction_band_bottom_percent": {"Sc 3d": 85, "Ca 3d": 7, "O 2p": 5, "the rest": 2}, "shares_of_the_highest_filled_state_percent": {"O 2p": 96, "Sc 3d": 2, "the rest": 2}, "shares_of_the_lowest_empty_state_percent": {"Sc 3d": 85, "Ca 3d": 9, "O 2p": 4, "the rest": 2}}, "structure": {"cell": {"a": 6.263, "c": 15.545}, "sites": [["Ca", "3a", 0, 0, 0], ["Mg", "3a", 0, 0, 0.3803], ["Sc", "3a", 0, 0, 0.6207], ["Sc", "9b", 0.1692, 0.8308, 0.832], ["O", "3a", 0, 0, 0.2423], ["O", "3a", 0, 0, 0.7562], ["O", "9b", 0.1599, 0.8401, 0.0936], ["O", "9b", 0.1717, 0.8283, 0.5741]], "relaxed_in": "r²SCAN", "starting_structure": "a calculated one from the Alexandria database"}, "ground_state": {"method": "r²SCAN", "program": "our DFT code", "energy_above_hull_meV_per_atom": 99, "magnetic_order": "none"}, "run_times": {"this_property": ["Our DFT code, r²SCAN single point with density of states, 2 runs (14 atoms, 5×5×5 k-mesh, 11×11×11 k-mesh for the density of states): 19 to 24 s each on 16 vCPUs (AMD EPYC).", "Of these, the runs added for the analysis of the shells (methods run: r²SCAN) used 5.1 vCPU-minutes.", "Of these, the runs added for the analysis of the band edges (methods run: r²SCAN) used 6.4 vCPU-minutes.", "A calculation may also rest on runs that weren't added for it."]}}